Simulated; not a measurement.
{"formula": "W0.75Ta0.25S2", "space_group": "R3m", "property": "random alloy", "of": {"alloy": "W1-xTaxS2", "x": 0.25}, "method": {"name": "r²SCAN+rVV10 on a special quasirandom cell of 60 atoms, at 0 K and without the entropy of mixing", "program": "The DFT code, and icet 4.0 for the arrangement", "known_error": "We have no test on such alloys, and in our tests on eight alloys of two metals, the mixing energy missed the measured or fitted one by 17 meV per atom on average, and by 48 in Cu–Au."}, "notes": ["Those differ slightly, which adds to the error of any difference between the runs, and can by itself fail a check.", "The distances are means over each shared site's 6 nearest atoms.", "The formation energy is relative to bcc Ta, bcc W and orthorhombic S₈.", "Our list of phases has no other structure of this formula, so none was compared."], "structure": {"cell": {"a": 3.218, "c": 18.343}, "sites": [[{"W": 0.75, "Ta": 0.25}, "3a", 0, 0, 0], ["S", "3a", 0, 0, 0.2489], ["S", "3a", 0, 0, 0.4179]], "relaxed_in": "r²SCAN+rVV10", "starting_structure": "one between the relaxed WS2 and TaS2, both begun in the structure of WS2, which is a measured one from the Crystallography Open Database"}, "values": {"mixing_energy_meV_per_atom": 3.4, "interaction_parameter_eV_per_shared_site": 0.054, "formation_energy_eV_per_atom": -0.985, "net_spin_moment_μB_per_atom": 0.01, "density_g_per_cm3": 7.49, "volume_Å3_per_atom": 18.28, "volume_above_vegards_law_percent": -1.2, "mean_nearest_neighbour_distances_Å": {"W–S": 2.41, "Ta–S": 2.45}}, "ground_state": {"method": "r²SCAN+rVV10", "program": "dft", "energy_above_hull_meV_per_atom": 5}, "notes_on_the_results": {"notes": ["The cell has no gap in r²SCAN+rVV10, so HSE06 wasn't run.", "The mixing energy takes the end members on the cell's own k-points, and would be 3.4 meV per atom with them on their usual meshes. In our tests on small cells of metals, the k-points left errors of up to 4 meV per atom in the mixing energy.", "The cell's spins were started in the ferromagnetic order that was found for TaS2. No other start was tried, so a lower state may exist, and a real alloy's spins may be disordered. The mixing energy is taken from each end member's own lowest state, which for WS2 has no moments.", "The structure is the supercell's average, in WS2's symmetry, and the atoms lie up to 0.07 Å from its sites. A learned potential took the relaxation's first steps, and DFT finished it."]}, "run_times": {"this_property": ["r²SCAN+rVV10 single point, 7 runs: from 2 s (3 atoms, 108 k-points) to 14 s (6 atoms, 289 k-points, spin-polarised, light settings) on 4 vCPUs (AMD EPYC), summing to 68 s.", "r²SCAN+rVV10 single point, 4 runs: from 8 s (6 atoms, 392 k-points, spin-polarised, light settings) to 23 s (3 atoms, 2,000 k-points, spin-polarised) on 16 vCPUs (AMD EPYC), summing to 52 s.", "r²SCAN+rVV10 relaxation, 2 runs (3 atoms): 5 s (722 k-points, 4 steps) and 8 s (196 k-points, 7 steps) on 4 vCPUs.", "r²SCAN+rVV10 relaxation, 5 runs (spin-polarised): from 10 s (3 atoms, 722 k-points, 7 steps) to 8.8 min (60 atoms, 48 k-points, 5 steps) on 16 vCPUs (AMD EPYC), summing to 18 min.", "r²SCAN+rVV10 single point with band energies, 2 runs (3 atoms, 196 k-points): 3 s (bands at 37 k-points) and 4 s (bands at 151 k-points) on 4 vCPUs (AMD EPYC).", "r²SCAN+rVV10 single point with band energies, 3 runs (3 atoms, 4,000 k-points, spin-polarised): from 10 s (bands at 11 k-points) to 15 s (bands at 396 k-points) on 16 vCPUs (AMD EPYC), summing to 38 s.", "r²SCAN+rVV10+SOC single point with band energies, 2 runs (3 atoms, 108 k-points): 3 s (bands at 11 k-points) and 3 s (with a search for the band edges over many further k-points) on 4 vCPUs (AMD EPYC).", "The learned potential PET-MAD, first guess at the structure, which DFT may not use (3 atoms): 11 s on 4 vCPUs (Intel Xeon).", "The learned potential PET-OMat, relaxations of the shaken end members, with the choice of their supercell (60 atoms): 85 s on 4 vCPUs (Intel Xeon).", "icet and the learned potential PET-OMat, search for a special quasirandom structure, and its relaxation to start DFT from (60 atoms): 35 s on 4 vCPUs (Intel Xeon).", "r²SCAN+rVV10 relaxation, unconverged (60 atoms, 48 k-points, spin-polarised, 6 steps): 14 min on 16 vCPUs (AMD EPYC).", "r²SCAN+rVV10 single point (60 atoms, 100 k-points, spin-polarised): 45 min on 16 vCPUs (AMD EPYC).", "Together these used 21 vCPU-hours.", "Of these, the runs added for a random alloy's supercell (methods run: r²SCAN+rVV10, a learned potential) used 21 vCPU-hours.", "A calculation may also rest on runs that weren't added for it.", "Its runs, timed or not, include those on its pure end members."]}}